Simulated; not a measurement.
{"formula": "SeBr2Cl3F6", "space_group": "C2/m", "property": "Bader charges", "method": {"name": "r²SCAN+rVV10, with Bader's analysis of the density", "program": "our DFT code", "known_error": "In our tests on over 100 crystals, our DFT code's and VASP's mean charges of an element differed by 0.01 e in the median, and by about 0.3 e at most, in perchlorates, where our DFT code's match a calculation with all the electrons."}, "notes": ["Sites are numbered by element in the order of the structure's list, and are given only where an element's atoms differ by 0.05 e or more.", "A Bader charge is not an oxidation state: in a salt it's usually smaller, and in an alloy it also counts how the atoms share the space.", "Our own script averages the atoms' charges, and gives any maximum of the density on a bond between two like atoms of a non-metal or metalloid to those atoms.", "Electrons between the atoms, as in an electride, count as an atom's unless the density has a maximum there."], "caution": "The crystal's structure or ground state is in some doubt; see the notes after the results.", "values": {"mean_charges_e": {"Se": 3.5, "Br": 0.27, "Cl": -0.16, "F": -0.59}, "charges_of_unlike_sites_e": {"Cl1": -0.2, "Cl2": -0.15}, "mean_basin_volumes_Å3": {"Se": 5.1, "Br": 31.9, "Cl": 30.8, "F": 15.1}}, "structure": {"cell": {"a": 16.441, "b": 7.586, "c": 4.597, "beta": 111.11}, "sites": [["Se", "2a", 0, 0, 0], ["Br", "4i", 0.3465, 0, 0.4942], ["Cl", "2d", 0, 0.5, 0.5], ["Cl", "4f", 0.25, 0.25, 0.5], ["F", "4i", 0.0678, 0, 0.3804], ["F", "8j", 0.0624, 0.1588, 0.9226]], "relaxed_in": "r²SCAN+rVV10", "starting_structure": "a calculated one from the Alexandria database"}, "ground_state": {"method": "r²SCAN+rVV10", "program": "our DFT code", "energy_above_hull_meV_per_atom": 106, "magnetic_order": "none"}, "notes_on_the_results": {"notes": ["The basins leave out 6% of the cell, where the density is under 0.001 electrons per bohr³.", "The remaining notes are on the crystal's structure and ground state.", "In our runs, under 1% of the halogen-rich crystals that began from a measured structure were metals without moments. So the real crystal may distort, split its valences or take moments, and have a gap, though HSE06 seldom opened one in such a metal's own structure."]}, "run_times": {"this_property": ["Our DFT code, r²SCAN+rVV10 single point with Bader charges (12 atoms, 384 k-points): 12 s on 16 vCPUs (AMD EPYC)."]}}